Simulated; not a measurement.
{"formula": "Ge2TeSe", "space_group": "Pm", "property": "lattice thermal conductivity", "of": {"temperature_K": 600}, "method": {"name": "the phonons' Boltzmann equation with three-phonon, four-phonon and isotope scattering but none by electrons, and wave-like tunnelling between branches, on forces from r²SCAN+rVV10", "program": "The DFT code, phono3py 4.13 and FourPhonon 1.3, with our own scripts for the force constants", "known_error": "In our tests near 300 K, some in PBEsol, crystals that were too anharmonic for this method or had imaginary modes came out at 0.3 to 4 times the measured value."}, "notes": ["The conductivity is the ordered model's. Scattering by disorder is left out, so the disordered alloy's may be several times lower, above all where it mixes unlike masses.", "The supercells' electrons are smeared by 0.2 eV, which weakens any anomaly that comes from the Fermi surface.", "Wavevectors q are in the reciprocal axes of the conventional cell.", "The values leave out spin–orbit coupling."], "caution": "Some of these results are doubtful; see the notes after them.", "structure": {"cell": {"a": 4.276, "b": 4.045, "c": 5.91, "beta": 94.32}, "sites": [["Ge", "1a", 0, 0, 0], ["Ge", "1b", 0.4645, 0.5, 0.4688], ["Te", "1a", 0.9223, 0, 0.5162], ["Se", "1b", 0.3965, 0.5, 0.03]], "relaxed_in": "r²SCAN+rVV10", "starting_structure": "an ordered model of a disordered alloy, made by putting other elements into a structure from the Materials Project or the Crystallography Open Database and relaxing it with the learned potential PET-OMat"}, "values": {"conductivity_W_per_m_K": null}, "ground_state": {"method": "r²SCAN+rVV10", "program": "dft", "energy_above_hull_meV_per_atom": 58, "magnetic_order": "none"}, "notes_on_the_results": {"notes": ["The conductivity isn't settled, since in displacements as large as thermal motion's at 600 K the cubic forces are 32.4% of the harmonic ones, and we trust force constants of the lattice at rest only up to 30%. Its phonons' widths are on average 5.4% of their frequencies. The fitted force constants give no imaginary phonon.", "The solution itself came to 1.32 W/(m K), as a mean over directions. That and the figures below may be far off, and count as no values. In our tests, crystals that were too anharmonic mostly came out at 0.4 to 0.9 times their measured conductivities, but CuI at 4 times. The force constants were fitted to the forces in 250 randomly displaced supercells, without the long-range forces of Born charges, which need a gap.", "By direction, the solution came to 0.99 W/(m K) along a, 1.87 along b and 1.07 along c, and its principal values are 0.90, 1.18 and 1.87. The lowest lies 34° from a.", "In r²SCAN+rVV10 the crystal has no gap, or one of under 0.1 eV. Heat that electrons carry, which is most of a good metal's, is left out, and so is their scattering of phonons. In our test, InAs, InSb and black phosphorus, whose calculated gaps are under 0.1 eV, came within 13% of their measured conductivities. Cu, TiC and θ-TaN came within 15% of the lattice's part in published calculations that have that scattering, but W was 4 times as high. Al was about 2 to 3.5 times as high as published even without it. TiN, HfN, TaC and NbC, which were checked for their high values, were 4 to 9 times as high as published lattice parts.", "The heat capacity is 1.61 MJ/(m³ K). In displacements as large as classical thermal motion's, the cubic forces are 32% of the harmonic ones. The strongest bonds set that figure, which says little of a loosely held atom. Over all the modes, most of which carry little heat, the phonons' widths are on average 5.4% of their frequencies. Four-phonon collisions make 16% of the scattering of those that carry the heat.", "Half of the heat is carried by phonons below 55 cm⁻¹, and nine tenths below 124, in a spectrum that reaches 202. Half is carried by free paths of over 4.3 nm, in modes that hold 5.4% of the heat capacity. Half is carried by phonons that are faster than 1.7 km/s, and half by those that live longer than 2.6 ps. These medians follow whichever modes still carry the heat, so more scattering can raise them. Those figures are of the mean over directions. In the worst one, half of the heat is carried by modes that hold 5.0% of the heat capacity, and the carriers' velocities have a median component that way of 0.95 km/s, and their lifetimes a median of 2.2 ps. In the best, those are 3.2%, 1.5 km/s and 2.7 ps.", "By frequency, in steps of 20 cm⁻¹ from zero, the shares of the heat are 10, 22, 24, 18, 13, 2, 4 and 3%, with 4% above 160. By branch, counted from the lowest at each wavevector, the first 6 carry 23, 23, 20, 7, 8 and 6%, and the other 6 together 12%.", "These are the 8 modes with the largest shares of the heat on this mesh of 3,757 wavevectors, each with its number of equivalent wavevectors, its frequency, speed and lifetime, and their joint share: branch 3 at q = (0, 1/17, 1/13), ×4, 23 cm⁻¹, 3.6 km/s, 15 ps, 1.2%; branch 3 at q = (0, 1/17, 0), ×2, 19 cm⁻¹, 3.9 km/s, 20 ps, 1.1%; branch 3 at q = (1/17, 1/17, 0), ×4, 29 cm⁻¹, 4.1 km/s, 6.8 ps, 0.7%; branch 3 at q = (1/17, 1/17, 1/13), ×4, 32 cm⁻¹, 3.9 km/s, 6.9 ps, 0.6%; branch 3 at q = (1/17, 0, 1/13), ×2, 24 cm⁻¹, 3.7 km/s, 14 ps, 0.5%; branch 3 at q = (0, 0, 1/13), ×2, 18 cm⁻¹, 4.1 km/s, 9.8 ps, 0.5%; branch 2 at q = (0, 0, 1/13), ×2, 7 cm⁻¹, 1.7 km/s, 57 ps, 0.5%; branch 3 at q = (1/17, 1/17, −1/13), ×4, 28 cm⁻¹, 3.9 km/s, 6.2 ps, 0.5%. The modes nearest Γ also stand for the longer waves that the mesh misses, so their shares, and those of the lowest frequencies, depend on the mesh. The four-phonon rates are sampled at random, so the lifetime and share of a mode that is scattered mostly that way can be far off.", "It would be 21% higher without four-phonon scattering, 1% higher with one isotope of each element, and 4% lower by relaxation times, which treat every collision as resisting the flow. Tunnelling between modes gives 11% of it, or 0.15 W/(m K), which is left out of the shares of the heat above. Tunnelling isn't calculated again for any figure in grains, with one isotope or without four-phonon scattering. Our own correction for the longest sound waves, which phono3py's mesh samples poorly, gives 4% of the conductivity. In grains of 100 nm, whose walls scatter every phonon, it is 1.22 W/(m K), or 92% as much.", "At 600 K its phonons are strongly damped. Heat then also shifts their frequencies, which is left out, and can change the value by a third or more.", "A separate calculation of its harmonic spectrum, by frozen waves, found no imaginary mode at its own wavevectors.", "The remaining notes are on the crystal's structure and ground state.", "The ground state's bands, in r²SCAN+rVV10, touch or overlap only slightly, and that functional can close a real gap."]}, "run_times": {"this_property": ["Drawing of randomly displaced supercells: 1 s on 4 vCPUs (Intel Xeon).", "r²SCAN+rVV10 single point, 244 runs: from 8 s (16 atoms, 45 k-points) to 41 s (32 atoms, 4×4×4 k-mesh) on 16 vCPUs, summing to 71 min.", "r²SCAN+rVV10 single point, 10 runs (16 atoms, 3×3×3 k-mesh): 16 to 20 s each on 4 vCPUs (AMD EPYC), summing to 3.0 min.", "phono3py and FourPhonon, phonon Boltzmann transport with three-phonon scattering and randomly sampled four-phonon processes, after a fit of force constants to given forces (4 atoms, 3,757 three-phonon q-points): 6.0 min on 16 vCPUs (AMD EPYC).", "Together these used 21 vCPU-hours."]}}